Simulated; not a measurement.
{"step": "Ir(acac)(CO)2* + H* → Ir(CO)2* + Hacac*", "abbreviations": {"Hacac": "acetylacetone (enol), C5H8O2", "acac": "acetylacetonate, C5H7O2"}, "face": "Ir(111)", "about": "Part of a network of reactions for the thermal atomic layer deposition of Ir on itself. The slab was cut from the crystal at rev-vdW-DF2's lattice (a = 3.859 Å), and is 11.1 Å thick, with its lowest 67% of atoms held. In rev-vdW-DF2's tests of this slab with Cl, CO and an adatom, a finer k-mesh than the energies' moved an energy of adsorption by up to 0.02 eV (1.0%), a wider cell (where the site was the same) by 0.05 eV (2.3%), and more held layers by 0.06 eV (2.9%), where the percentages are of those energies' mean size.", "method": "Plane-wave PAW DFT in our DFT code. rev-vdW-DF2 made the structures and vibrations, from starts that learned potentials proposed, and r²SCAN+rVV10, optB88-vdW and RPBE are single points on those structures. optB88-vdW is close kin to rev-vdW-DF2, so their agreement shows little, and RPBE has no dispersion, so it binds large fragments too weakly. A star marks what is adsorbed. Each fragment is alone in its cell on a clean face, where a film that grows is crowded and rough. Energies are electronic, with no zero-point energy unless they say so. The slab is Ir150, with its lowest 100 atoms held, in a cell of 1.61 nm² by 30 Å, with a dipole correction. Its k-mesh is 2×2 shifted for structures and 3×3 shifted for energies, which are extrapolated from a Gaussian smearing of 0.2 eV. Each energy had a search for lower electronic states. rev-vdW-DF2's also tested for a magnet, and the other methods have spin only where it found one. Wavenumbers are with the slab held still, so by the reduced mass the stretch of a bond to one of its atoms is too low, by up to about half where that atom is much the lighter. Reactants and products are each at their lowest found, and apart, from runs that aren't among those timed here. For a metal complex that any cycle doses, a whole silane, H2, O2, O3 and N2O, that is only among the forms in which it lands from the gas. Atoms count as bonded within 1.22 times the sum of their covalent radii plus 0.1 Å, and hollows of different stacking aren't told apart.", "search": "The learned potential PET-MAD began 32 scans, and refined the lowest. Another learned potential climbed from 32 copies of the lowest tops. DFT tried 3 of the lowest paths, and a lower one may exist. Moves between sites and conformers are taken to be faster than the step. One calculator jumped between all these structures, which is the likely cause of any warning on its trajectory's energy.", "known_errors": ["Against 15 barriers of small molecules on Ru, Rh, Ir and NiAl, derived from measurements (three are those of functionals that match molecular beams, one of them RPBE), the mean absolute error was 0.41 eV (46% of the mean size) in rev-vdW-DF2, 0.50 (55%) in r²SCAN+rVV10, 0.35 (39%) in optB88-vdW and 0.16 (18%) in RPBE. On average rev-vdW-DF2 put the 7 from the gas 0.56 eV (77%) too low, the 5 splittings on the surface 0.29 eV (31%) too low and the 3 recombinations 0.28 eV (22%) too high. In rev-vdW-DF2, 29 differences between them of over 0.2 eV (0.87 on average) were 58% off, and 86% had the right sign. So rev-vdW-DF2 missed our pass mark (0.2 eV and 25%, with differences under 50% off and 85% right in sign). RPBE met it. Trends between faces are barely tested. No measured case had a halogen, a precursor or a large ligand, or was on Mo or a silicide.", "In all 26 whole reactions that were checked against tabulated enthalpies (of metal halides, carbonyls and RuO₄), all four methods put the way from the gaseous precursor to the film too far uphill, by a mean 1.6 to 1.9 eV a molecule (47% to 57% of the mean size). Their spread doesn't show this error, and how it's shared among the steps is unknown.", "A random 162 steps were searched again on PET-MAD alone, about three times as hard and from another seed. In rev-vdW-DF2 its top was over 0.1 eV lower (about 14% of a typical barrier) in 24, and that much higher in 11. Only 10 of the lower ones were converged saddles that lead to the products, and those were at most 0.5 eV lower.", "As a test of the program alone, VASP made r²SCAN+rVV10 single points on the same structures for 1099 steps of smaller fragments without spin. Its barriers differed from our DFT code's by a mean 0.004 eV (0.6% of their mean size), and by at most 0.03."], "outcome": "The top is a saddle that was converged on DFT's forces, with a negative curvature along its mode. DFT relaxations from its two sides gave the structures before and after it. Those could stop at 0.05 eV/Å, so either may be a shelf and no true minimum. It's the highest point of a path of several stages, not all of which DFT followed. The saddle's mode hardly changes the reacting Ir–O or O–H distance, so it's mainly another motion, such as a turn, a slide or an approach to the slab.", "top_above_the_reactants_eV": {"r²SCAN+rVV10": 1.77, "optB88-vdW": 1.74, "RPBE": 1.98}, "reaction_energy_eV": {"rev-vdW-DF2": 0.46, "r²SCAN+rVV10": 0.47, "optB88-vdW": 0.54, "RPBE": 0.63, "range": "0.17 eV, 32% of their mean size (0.08 eV without RPBE)", "signs": "agree"}, "rates": {"about": "By transition-state theory, at kT/h over the highest in free energy of the top and the two sides, with no tunnelling, diffusion or count of equivalent paths. Where two fragments meet, a constant is per site, and is to be multiplied by both coverages. The adsorbate's atoms vibrate harmonically on a rigid slab, with imaginary modes and those under 50 cm⁻¹ raised to that, which understates the entropy of what is loosely bound.", "°C": [200, 300, 400], "forward": {"rev-vdW-DF2_zero_point_change_to_the_top_eV": -0.11, "rev-vdW-DF2_prefactor_over_the_top_at_300_°C_per_s": "3.6e+12", "log10_rate_constant_per_s": {"rev-vdW-DF2": [-4.0, -1.1, 1.0], "r²SCAN+rVV10": [-5.2, -2.0, 0.2], "optB88-vdW": [-4.9, -1.9, 0.3], "RPBE": [-7.5, -4.0, -1.5], "range": [3.5, 2.9, 2.5], "range_without_RPBE": [1.2, 0.9, 0.8]}}, "backward": {"rev-vdW-DF2_zero_point_change_to_the_top_eV": -0.2, "rev-vdW-DF2_prefactor_over_the_top_at_300_°C_per_s": "5.2e+12", "log10_rate_constant_per_s": {"rev-vdW-DF2": [2.0, 3.9, 5.3], "r²SCAN+rVV10": [1.0, 3.1, 4.6], "optB88-vdW": [2.0, 3.9, 5.3], "RPBE": [0.3, 2.5, 4.1], "range": [1.7, 1.4, 1.2], "range_without_RPBE": [1.0, 0.8, 0.7]}}}, "in_rev-vdW-DF2": {"apart": {"Ir(acac)(CO)2*": "Ir to 3 Ir; C to 1 Ir (×2)", "H*": "H to 1 Ir", "Ir(CO)2*": "Ir to 3 Ir", "Hacac*": "O to 1 Ir (×2); C to 1 Ir (×2)"}, "along_the_path": {"before": {"eV_against_the_top_on_the_structures_mesh": -0.85, "parting_Ir1–O15_Å": 2.19, "forming_O15–H20_Å": 4.47, "bonded": "Ir to 3 Ir; C to 1 Ir (×2); O to 1 Ir; H to 3 Ir"}, "top": {"eV_against_the_top_on_the_structures_mesh": 0.0, "parting_Ir1–O15_Å": 2.2, "bonded": "Ir to 3 Ir; C to 1 Ir (×2); O to 1 Ir; H to 1 Ir"}, "after": {"eV_against_the_top_on_the_structures_mesh": -0.68, "parting_Ir1–O15_Å": 3.12, "forming_O15–H20_Å": 1.03, "bonded": "Ir to 3 Ir; C to 1 Ir (×2); O to 1 Ir"}}, "at_the_top": {"bonds_to_the_slab_Å": {"Ir1–Ir(s)": [2.69, 2.76, 2.92], "C8–Ir(s)": [2.16], "C10–Ir(s)": [2.21], "O15–Ir(s)": [2.07], "H20–Ir(s)": [1.93]}, "own_bonds_Å": {"C2–C6": 1.5, "C6–O7": 1.27, "C6–C8": 1.46, "C8–C10": 1.52, "C10–C11": 1.52, "Ir1–O15": 2.2, "C10–O15": 1.42, "Ir1–C16": 1.83, "C16–O17": 1.16, "Ir1–C18": 1.88, "C18–O19": 1.15}, "bader_charge_e": -0.04, "bader_charges_e": {"Ir1": 0.6, "C2": 0.01, "C6": 0.78, "O7": -1.07, "C8": -0.12, "C10": 0.41, "C11": 0.03, "O15": -0.99, "C16": 0.98, "O17": -1.09, "C18": 0.99, "O19": -1.09}, "work_function_eV": {"clean": 5.75, "with_it": 5.0}, "d_band_centre_of_the_bonded_atoms_when_clean_eV": -2.13, "largest_move_of_a_slab_atom_Å": 0.16, "wavenumbers_cm-1": "1104i 39 46 58 63 68 88 96 109 110 117 132 166 182 219 242 250 296 369 377 409 440 455 464 481 515 528 544 557 594 647 746 762 841 912 975 982 994 1006 1035 1076 1121 1200 1322 1341 1351 1398 1409 1413 1422 1508 1983 2034 2904 2907 2916 2976 2999 3036 3063", "structure_Å": "Ir1 0.00 0.00 2.34; C2 1.05 4.71 3.67; H3 0.33 4.98 4.46; H4 2.04 4.53 4.10; H5 1.11 5.58 2.98; C6 0.56 3.52 2.92; O7 1.27 2.46 3.00; C8 -0.65 3.69 2.12; H9 -1.00 4.72 2.28; C10 -1.90 2.82 2.10; C11 -2.88 3.09 3.23; H12 -2.42 2.80 4.19; H13 -3.80 2.50 3.08; H14 -3.15 4.15 3.26; O15 -1.64 1.42 2.03; C16 1.46 -0.95 2.89; O17 2.36 -1.52 3.34; C18 -1.10 -0.89 3.57; O19 -1.78 -1.49 4.29; H20 1.20 1.76 1.95; Ir(s) -1.44 1.02 0.01; Ir(s) -0.03 -1.37 0.02; Ir(s) 1.33 1.06 0.16; Ir(s) -0.01 3.49 0.06; Ir(s) -2.75 3.37 0.14"}}, "notes": ["Whatever has over nine atoms other than H is in a wider cell than the rest. Each energy is taken against its own cell's clean slab."], "run_times": ["a search for a fragment's poses with the learned potential PET-MAD (169 atoms): 3,458 s on 16 vCPUs (AMD EPYC).", "a search for a step's saddles with the learned potential PET-MAD (170 atoms): 4,623 s on 16 vCPUs (AMD EPYC).", "rev-vdW-DF2 search for a saddle and its ends in our DFT code, with the learned potential PET-MAD choosing the steps (170 atoms): 21,985 s on 16 vCPUs (AMD EPYC).", "rev-vdW-DF2 relaxation of a slab in our DFT code (150 atoms): 177 s on 16 vCPUs (AMD EPYC).", "a run of our DFT code that needed more memory, 2 runs (150 to 170 atoms): 260 to 355 s each on 16 vCPUs (AMD EPYC).", "rev-vdW-DF2 single point on a slab in our DFT code, with a search for lower electronic states, 2 runs (150 to 170 atoms): 962 to 1,083 s each on 32 vCPUs (AMD EPYC).", "r²SCAN+rVV10 single point on a slab in our DFT code, with a search for lower electronic states, 2 runs (150 to 170 atoms): 475 to 977 s each on 16 vCPUs (AMD EPYC).", "optB88-vdW single point on a slab in our DFT code, with a search for lower electronic states, 2 runs (150 to 170 atoms): 189 to 373 s each on 16 vCPUs (AMD EPYC).", "RPBE single point on a slab in our DFT code, with a search for lower electronic states, 2 runs (150 to 170 atoms): 123 to 250 s each on 16 vCPUs (AMD EPYC).", "rev-vdW-DF2 single point on a slab in our DFT code, with a search for lower electronic states (150 atoms): 111 s on 16 vCPUs (AMD EPYC).", "searches for saddles and their ends with a learned potential, and not DFT (170 atoms): 25 s on one shared H100.", "rev-vdW-DF2 force constants of an adsorbate by finite differences in our DFT code, 4 runs (170 atoms): 2,424 to 4,980 s each on 16 vCPUs (AMD EPYC, Intel Xeon)."]}